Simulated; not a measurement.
{"formula": "Sr2ZnMoO6", "space_group": "I4/m", "property": "orbital make-up of the electronic states", "method": {"name": "r²SCAN, with Löwdin's projections of the states", "program": "our DFT code", "known_error": "In our tests on 61 crystals, our DFT code and VASP agreed within 0.05 eV on a centre and 1 point on a share nine times in ten, but another choice of orbitals often changes a share by 10 to 60% of itself, and typically moves a centre by 0.1 eV, or by 0.3 for an early metal's d and 0.7 for a metal's p."}, "notes": ["Our DFT code projects the states on free atoms' orbitals, made orthogonal by Löwdin's method, and our own script averages over energy, so counts and shares are approximate.", "A shell's centre is the mean energy of the middle 80% of its filled states, over all its element's atoms, and its marks are the means around their 10% and 90% points. Its count includes its share of the bonds, so a formally empty shell has one too.", "What a shell has below the lowest energy that is counted, as in the 2s bands of N, O and F, is left out, so its count can be short.", "In our tests against measurement (in arXiv:1505.05245 and arXiv:2007.11150), r²SCAN put the d states of Zn and Cd 1.6 to 3.2 eV too high.", "Energies are from the valence-band top, and states are counted down to −12 eV, or −17 for Zn 3d. A shell may have gaps between its marks, so its centre is a mean and needn't be a level. Weight in a distant band can pull a mark far out, and the centre too.", "The shares of the highest filled and the lowest empty state are means over any states that are degenerate with them. Those within 0.3 eV can differ, since a flatter band nearby can outweigh that state.", "The rest of the states lies in shells that aren't named, such as most elements' outer s, or in no orbital, as between the atoms. Most metals' empty p shells aren't projected on, so their neighbours' counts and shares take in part of that weight.", "The empty d shell of Sr is projected on for the shares, and not for the counts.", "The d shell of Sr is wide enough to take in part of the neighbours' states, so its weight in the filled states can be too high.", "The remaining notes are on the crystal's structure and ground state.", "The gap in r²SCAN is typically 20 to 30% too narrow, by our tests."], "structure": {"cell": {"a": 5.562, "c": 8.019}, "sites": [["Sr", "4d", 0, 0.5, 0.25], ["Zn", "2a", 0, 0, 0], ["Mo", "2b", 0, 0, 0.5], ["O", "4e", 0, 0, 0.2607], ["O", "8h", 0.2188, 0.3021, 0]], "relaxed_in": "r²SCAN", "starting_structure": "a measured one from the Crystallography Open Database"}, "values": {"filled_shells": {"Zn 3d": {"electrons_per_atom": 9.9, "centre_eV": -4.13, "lower_mark_eV": -5.2, "upper_mark_eV": -1.7}, "Mo 4d": {"electrons_per_atom": 3.4, "centre_eV": -4.39, "lower_mark_eV": -5.6, "upper_mark_eV": -2.9}, "O 2p": {"electrons_per_atom": 5.1, "centre_eV": -2.25, "lower_mark_eV": -5.0, "upper_mark_eV": -0.5}}, "shares_within_0.3_eV_of_the_valence_band_top_percent": {"O 2p": 82, "Zn 3d": 14, "Sr 4d": 1, "the rest": 3}, "shares_within_0.3_eV_of_the_conduction_band_bottom_percent": {"Mo 4d": 61, "O 2p": 27, "Sr 4d": 6, "the rest": 6}, "shares_of_the_highest_filled_state_percent": {"O 2p": 80, "Zn 3d": 17, "the rest": 2}, "shares_of_the_lowest_empty_state_percent": {"Mo 4d": 65, "O 2p": 19, "Sr 4d": 10, "Zn 3d": 1, "the rest": 5}}, "ground_state": {"method": "r²SCAN", "program": "our DFT code", "energy_above_hull_meV_per_atom": 3, "magnetic_order": "none"}, "run_times": {"this_property": ["Our DFT code, r²SCAN single point with density of states, 2 runs (10 atoms, 6×6×6 k-mesh, 14×14×14 k-mesh for the density of states): 9 to 22 s each on 16 vCPUs.", "Of these, the runs added for the analysis of the shells used 5.9 vCPU-minutes.", "Of these, the runs added for the analysis of the band edges used 2.4 vCPU-minutes."]}}